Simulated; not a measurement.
{"formula": "InGa2As3", "space_group": "Cc", "property": "Seebeck coefficient against doping and temperature", "of": {"carriers": "electrons"}, "method": {"name": "Boltzmann equation at a constant relaxation time, on HSE06's bands with spin–orbit coupling, as our own script fitted them to its levels and r²SCAN's", "program": "The DFT code and BoltzTraP2 26.3.1", "known_error": "In our tests on 16 doped crystals with gaps under 1 eV in r²SCAN, it missed 66 measured coefficients by 20 μV/K in the median, and nine in ten by under 70."}, "notes": ["BoltzTraP2 interpolated the bands from 355 k-points that symmetry leaves distinct, and misses further points near the edges by about 1 meV.", "Each mass is that of one parabolic band with as many electrons and the same conductivity or Seebeck coefficient.", "The values without an axis are for grains of all orientations side by side. In so low a symmetry the axes are the conductivity's principal ones, which are found anew at each doping and temperature.", "While one sign of carrier conducts, the coefficient depends on how the relaxation time changes with energy, and not on its length. The second set of values has scattering in proportion to the density of states, which in doped crystals missed measurements by more, nearly always falling short, and sometimes had the wrong sign.", "Doping only moves the Fermi level in the static crystal's bands, which is crude at 10²¹ per cm³. Phonon drag and polarons are left out, and whether the crystal can be so doped or so heated isn't calculated."], "caution": "Some of these results are doubtful; see the notes after them.", "values": {"net_doping_per_cm3": [1e+18, 1e+19, 1e+20, 1e+21], "seebeck_coefficient_microvolt_per_K": {"300 K": [-138, -41, null, null], "600 K": [-220, -81, null, null], "900 K": [-280, -126, null, null]}, "seebeck_coefficient_with_scattering_by_density_of_states_microvolt_per_K": {"300 K": [-92, -11, null, null], "600 K": [-160, -30, null, null], "900 K": [-209, -53, null, null]}, "seebeck_coefficient_by_axis_microvolt_per_K": {"best conducting": {"300 K": [-138, -40, null, null], "600 K": [-220, -81, null, null], "900 K": [-280, -127, null, null]}, "second": {"300 K": [-138, -40, null, null], "600 K": [-220, -82, null, null], "900 K": [-280, -127, null, null]}, "third": {"300 K": [-138, -41, null, null], "600 K": [-220, -81, null, null], "900 K": [-279, -125, null, null]}}, "conductivity_over_relaxation_time_1e18_per_ohm_m_s": {"300 K": [0.46, 3.4, null, null], "600 K": [0.42, 3.3, null, null], "900 K": [0.37, 3.1, null, null]}, "conductivity_over_relaxation_time_by_axis_1e18_per_ohm_m_s": {"best conducting": {"300 K": [0.47, 3.4, null, null], "600 K": [0.42, 3.3, null, null], "900 K": [0.38, 3.1, null, null]}, "second": {"300 K": [0.46, 3.4, null, null], "600 K": [0.42, 3.3, null, null], "900 K": [0.37, 3.1, null, null]}, "third": {"300 K": [0.46, 3.4, null, null], "600 K": [0.42, 3.3, null, null], "900 K": [0.37, 3.0, null, null]}}, "undoped_seebeck_coefficient_microvolt_per_K": {"600 K": -576, "900 K": -371}, "undoped_seebeck_coefficient_with_scattering_by_density_of_states_microvolt_per_K": {"600 K": -749, "900 K": -488}, "undoped_seebeck_coefficient_by_axis_microvolt_per_K": {"best conducting": {"600 K": -563, "900 K": -364}, "second": {"600 K": -585, "900 K": -376}, "third": {"600 K": -581, "900 K": -375}}, "undoped_conductivity_over_relaxation_time_1e18_per_ohm_m_s": {"600 K": 0.00042, "900 K": 0.015}, "undoped_conductivity_over_relaxation_time_by_axis_1e18_per_ohm_m_s": {"best conducting": {"600 K": 0.00043, "900 K": 0.015}, "second": {"600 K": 0.00042, "900 K": 0.015}, "third": {"600 K": 0.00042, "900 K": 0.015}}, "undoped_carriers_of_each_sign_per_cm3": {"600 K": 850000000000000.0, "900 K": 3.4e+16}, "fermi_level_above_the_conduction_band_bottom_eV": {"300 K": [0.06, 0.26, null, null], "600 K": [0.02, 0.24, null, null], "900 K": [-0.04, 0.21, null, null]}, "conductivity_mass_in_electron_masses": {"300 K": [0.061, 0.083, null, null], "600 K": [0.067, 0.086, null, null], "900 K": [0.075, 0.092, null, null]}, "seebeck_mass_in_electron_masses": {"300 K": [0.054, 0.063, null, null], "600 K": [0.057, 0.066, null, null], "900 K": [0.062, 0.075, null, null]}, "highest_power_factor_over_relaxation_time_1e10_W_per_m_K2_s": {"300 K": 0.88, "600 K": 2.9, "900 K": 11}, "doping_at_that_power_factor_per_cm3": {"300 K": 1e+18, "600 K": 4e+19, "900 K": 5e+19}, "seebeck_coefficient_at_that_power_factor_microvolt_per_K": {"300 K": -133, "600 K": -56, "900 K": -104}, "with_a_coefficient_of_at_least_100_microvolt_per_K": {"highest_power_factor_over_relaxation_time_1e10_W_per_m_K2_s": {"600 K": 2.4}, "doping_at_that_power_factor_per_cm3": {"600 K": 3e+18}, "seebeck_coefficient_at_that_power_factor_microvolt_per_K": {"600 K": -137}}, "gap_of_these_bands_eV": 0.91}, "structure": {"cell": {"a": 7.085, "b": 12.295, "c": 7.073, "beta": 109.27}, "sites": [["In", "4a", 0, 0.086, 0], ["Ga", "4a", 0.0003, 0.417, -0.0001], ["Ga", "4a", 0.4992, 0.246, -0.0006], ["As", "4a", 0.364, 0.4071, 0.1102], ["As", "4a", 0.3675, 0.2399, 0.6302], ["As", "4a", 0.3918, 0.0817, 0.1321]], "relaxed_in": "r²SCAN+rVV10", "starting_structure": "a calculated one from the Alexandria database"}, "ground_state": {"method": "r²SCAN+rVV10", "program": "dft", "energy_above_hull_meV_per_atom": 11, "magnetic_order": "none"}, "notes_on_the_results": {"notes": ["The bands are r²SCAN's, corrected by a fit to HSE06's own levels at 38 k-points. Near the edges the fit misses a point that is left out of it by about 4 meV, on average.", "The bands have a gap of 0.91 eV, against a gap of 0.56 eV in r²SCAN with spin–orbit coupling. HSE06 was made self-consistent on a thin k-mesh, which can widen a narrow gap by about 0.05 eV.", "Within 0.3 eV of their bottom, the conduction bands have minima at Γ (one valley).", "The undoped values hang on the gap, and the coefficient above all on the assumption that electrons and holes have the same relaxation time. At 600 and 900 K they hold only for a perfect crystal, since a real one's defects can outnumber so few carriers. At 600 K the coefficient can be tens of μV/K off, since the sums count no state over 18 kT from the Fermi level. At 300 K the gap is too wide for the sums to give them.", "A null Seebeck coefficient at one doping is where the Fermi level would lie over 0.5 eV beyond the gap, which wasn't calculated.", "The highest power factor is sought among the dopings of 10¹⁷ to 10²¹ per cm³ that give the coefficient the carriers' own sign, and leave the Fermi level within 0.5 eV of the gap. At 600 and 900 K it is still rising at one of those limits. At 600 K its coefficient is under 100 μV/K in size, so the carriers' own conduction of heat would leave a poor thermoelectric.", "The remaining notes are on the crystal's structure and ground state.", "At its size, the gap in r²SCAN+rVV10 is typically 20 to 40% too narrow, by our tests, and can be under half the real one."]}, "run_times": {"this_property": ["r²SCAN single point, 2 runs (12 atoms): 11 s (36 k-points) and 29 s (135 k-points) on 4 vCPUs (AMD EPYC).", "r²SCAN single point with band energies (12 atoms, 100 k-points, bands at 150 k-points): 32 s on 16 vCPUs (AMD EPYC).", "r²SCAN single point with band energies (12 atoms, 100 k-points, bands at 5 k-points): 25 s on 4 vCPUs (AMD EPYC).", "r²SCAN+SOC single point with band energies, 8 runs (12 atoms, 4×4×4 k-mesh): from 31 s (bands at 8 k-points) to 1.8 min (bands at 63 k-points) on 16 vCPUs (AMD EPYC), summing to 9.5 min.", "Gaussian-process model of a hybrid's correction to the bands, 3 runs: 1 s each on 4 vCPUs (AMD EPYC), summing to 3 s.", "HSE06+SOC single point with band energies, 3 runs (12 atoms, 18 k-points, light settings): from 2.4 min (bands at 9 k-points) to 4.5 min (bands at 12 k-points) on 32 vCPUs (AMD EPYC), summing to 9.9 min.", "BoltzTraP2, band interpolation and Boltzmann transport (12 atoms, 12 bands, 355 irreducible k-points): 15 s on 4 vCPUs (AMD EPYC).", "BoltzTraP2, band interpolation and search for valleys (12 atoms, 12 bands, 355 irreducible k-points): 11 s on 4 vCPUs (AMD EPYC).", "Together these used 8.1 vCPU-hours."]}}